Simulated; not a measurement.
{"material": "amorphous Co₈₆Nb₁₄", "nominal_atomic_percent": {"Co": 86.0, "Nb": 14.0}, "how_its_cells_were_made": "The learned potential PET-OMat-S 1.0 cooled 4 melts of about 100 atoms (starting temperature 1800 to 2100 K) at 14 to 49 K/ps, with its pressure corrected to DFT's, to 45% of their starting temperature, and then to 300 K in a few ps. VASP, in r²SCAN at one k-point, with collinear spin from a ferromagnetic start, then relaxed each glass's atoms and volume at 0 K. So fast a quench leaves more disorder than a real glass has, and the composition may really crystallise or unmix.", "cell": "Number 1 of 3. One cell's values scatter about the glass's.", "atoms_in_the_cell": {"Co": 86, "Nb": 14}, "structure": {"method": "A learned potential's quench, relaxed in r²SCAN by VASP.", "cubic_cell_side_angstrom": 10.584, "positions_angstrom": {"Co": [[3.36, 8.0, 4.32], [0.21, 2.0, 3.57], [8.59, 1.28, 6.62], [9.3, 3.11, 5.19], [3.71, 10.43, 5.52], [0.41, 9.24, 0.91], [2.99, 3.31, 8.62], [5.83, 0.31, 4.18], [5.08, 8.68, 5.78], [8.84, 8.44, 1.15], [9.42, 3.23, 7.89], [7.47, 8.66, 9.72], [7.85, 7.43, 3.27], [0.74, 0.69, 10.49], [3.3, 3.96, 6.22], [4.15, 1.75, 2.64], [1.68, 10.55, 6.89], [3.87, 10.0, 8.01], [1.25, 3.94, 4.4], [3.62, 10.18, 3.23], [4.8, 2.28, 5.06], [9.53, 0.56, 1.78], [5.79, 4.46, 5.33], [4.07, 8.13, 1.9], [10.06, 5.44, 4.11], [6.87, 1.44, 2.43], [8.11, 9.9, 7.88], [2.07, 5.85, 5.5], [2.85, 2.26, 0.31], [1.61, 9.89, 4.64], [2.21, 3.13, 2.46], [4.96, 3.82, 9.99], [2.16, 7.67, 0.55], [4.34, 6.29, 5.83], [7.71, 5.04, 4.04], [4.5, 1.5, 9.08], [9.2, 7.27, 5.18], [9.22, 2.07, 10.29], [7.65, 9.74, 2.73], [0.0, 7.3, 2.6], [3.97, 8.13, 9.57], [0.38, 4.72, 2.09], [6.07, 6.65, 9.59], [7.22, 2.92, 0.56], [0.1, 6.55, 0.41], [1.64, 4.98, 7.8], [0.21, 6.92, 6.97], [10.29, 0.67, 8.16], [5.62, 10.03, 9.65], [5.71, 8.61, 3.58], [4.16, 4.1, 1.59], [2.49, 1.75, 4.54], [9.54, 4.33, 0.14], [7.39, 0.13, 0.56], [7.28, 3.27, 6.77], [10.08, 5.48, 8.73], [10.26, 9.14, 6.47], [1.78, 9.36, 9.22], [5.3, 1.68, 0.62], [9.26, 10.31, 10.02], [8.9, 5.91, 1.93], [3.46, 1.67, 6.9], [5.85, 8.26, 7.84], [7.08, 2.42, 4.7], [8.59, 0.88, 4.03], [6.76, 6.98, 5.46], [2.18, 1.09, 8.82], [8.43, 6.58, 10.24], [8.42, 5.28, 6.38], [3.71, 4.14, 3.98], [4.25, 6.2, 0.56], [5.18, 3.31, 7.58], [0.0, 4.73, 6.27], [0.89, 7.69, 4.74], [5.93, 3.51, 2.98], [10.44, 0.61, 5.39], [0.43, 2.58, 1.15], [1.76, 6.9, 9.03], [0.68, 2.91, 9.34], [1.85, 8.78, 2.65], [5.45, 10.16, 1.76], [10.0, 9.43, 3.56], [6.19, 5.69, 7.28], [6.35, 7.94, 1.15], [1.6, 0.65, 2.25], [8.08, 7.24, 7.7]], "Nb": [[7.52, 4.57, 9.05], [8.79, 3.24, 2.53], [3.25, 10.26, 0.43], [5.3, 6.17, 3.34], [3.99, 5.75, 8.36], [7.16, 1.62, 8.94], [10.11, 8.22, 9.06], [1.06, 2.52, 6.68], [2.37, 6.07, 2.81], [1.93, 4.76, 0.01], [6.68, 5.23, 1.14], [7.77, 9.39, 5.41], [2.54, 8.1, 6.88], [5.89, 0.55, 6.81]]}}, "density": {"method": "The volume that VASP's r²SCAN gave after the learned potential's quench.", "known_error": "Against 31 measured amorphous metals it was 3% high on average, and its root-mean-square error in a change was 9%.", "g_per_cm3": 8.92}}